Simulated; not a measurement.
{"formula": "CuFeTeO6", "space_group": "P4_2nm", "property": "electric field gradients and quadrupole couplings", "method": {"name": "r²SCAN+U (U = 3 eV on Cu and 2.5 eV on Fe)", "program": "dft", "known_error": "In our tests on 74 crystals, none a known magnet or with a U, 83 quadrupole couplings lay typically 10% from the measured ones, but small ones can be far off, and in four salts with nearly degenerate d orbitals Fe's Mössbauer splittings were mostly 1.6 to 3 times too large."}, "notes": ["The gradients are for atoms at rest. Vzz is the tensor's principal value of largest size. A coupling is the size of eQVzz/h, for the isotope's tabulated quadrupole moment Q (Stone, IAEA, INDC(NDS)-0833, 2021). A site's number counts its element's sites in the structure's order.", "Spin–orbit coupling is left out, which can move the gradients at and beside Te. In our tests it moved some heavy elements' by next to nothing, and Bi's in Bi₂Se₃ by over half.", "The gradients are those of the magnetic state, whose order, uneven filling of the orbitals or slight distortion can give a site a gradient or an asymmetry that the structure's symmetry forbids. Where it makes a site's atoms differ, the largest is given. An NQR line leaves out the hyperfine field of that order, which would split it.", "The remaining notes are on the crystal's structure and ground state.", "In our tests on ten oxides and oxychlorides of divalent Cu, the gap in r²SCAN with a U missed measured ones by 0.4 eV on average, and was from 1.0 too narrow to 0.4 too wide.", "r²SCAN+U can choose the wrong magnetic order, or give one to a crystal that really has none.", "Where Cu is beyond divalent, the gap and the moments can be false: r²SCAN with a U gave both to LaCuO₃, whose films are paramagnetic metals (Wang et al., arXiv:2504.07369, 2025)."], "caution": "Some of these results are doubtful; see the notes after them.", "structure": {"cell": {"a": 4.572, "c": 9.066}, "sites": [["Cu", "2a", 0, 0, 0], ["Fe", "2a", 0, 0, 0.3312], ["Te", "2a", 0, 0, 0.6658], ["O", "4c", 0.1936, 0.1936, 0.5034], ["O", "4c", 0.1921, 0.1921, 0.8289], ["O", "4c", 0.2007, 0.2007, 0.1666]], "relaxed_in": "r²SCAN+U (U = 3 eV on Cu and 2.5 eV on Fe)", "starting_structure": "a calculated one from the Alexandria database"}, "values": {"sites": {"Cu": {"Vzz_1e21_V_per_m2": 2.72, "asymmetry": 0.2, "Vzz_axis": "at right angles to c (towards a neighbouring O)", "isotope": "63Cu", "quadrupole_coupling_size_MHz": 14.5, "highest_NQR_line_MHz": 7.3}, "Fe": {"Vzz_1e21_V_per_m2": 1.9, "asymmetry": 0.83}, "Te": {"Vzz_1e21_V_per_m2": -2.34, "asymmetry": 0.53}, "O1": {"Vzz_1e21_V_per_m2": -12.9, "asymmetry": 0.69, "isotope": "17O", "quadrupole_coupling_size_MHz": 7.96, "highest_NQR_line_MHz": 2.22}, "O2": {"Vzz_1e21_V_per_m2": -13.0, "asymmetry": 0.46, "isotope": "17O", "quadrupole_coupling_size_MHz": 8.06, "highest_NQR_line_MHz": 2.33}, "O3": {"Vzz_1e21_V_per_m2": -12.1, "asymmetry": 0.88, "isotope": "17O", "quadrupole_coupling_size_MHz": 7.5, "highest_NQR_line_MHz": 2.02}}}, "ground_state": {"method": "r²SCAN+U", "program": "dft", "energy_above_hull_meV_per_atom": 46, "magnetic_order": "ferrimagnetic"}, "notes_on_the_results": {"notes": ["By Löwdin's projections, Cu's d orbitals hold 9.02 electrons, and dxy + dx²−y² − (dxz + dyz)/2 − dz² is +0.08, with z along the axis of Vzz. These counts move charge from anions to cations, so they compare only between sites with like neighbours, and to about 0.03 electron. A positive imbalance makes Vzz more positive, but uneven p orbitals, which aren't counted, often outweigh it.", "Where the asymmetry is near 1, Vzz's sign and axis say little."]}, "run_times": {"this_property": ["r²SCAN+U single point with electric field gradients (18 atoms, 192 k-points, spin-polarised): 1.9 min on 4 vCPUs (AMD EPYC).", "r²SCAN+U single point (18 atoms, 192 k-points, spin-polarised): 1.9 min on 4 vCPUs (AMD EPYC).", "Together these used 15 vCPU-minutes."]}}